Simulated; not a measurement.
{"formula": "BaYAgTe2Se", "space_group": "C2/m", "property": "effective masses", "method": {"name": "r²SCAN+rVV10 without spin–orbit coupling or phonons, as the bare bands' conductivity masses, averaged over each edge's carriers at 300 K", "program": "The DFT code and BoltzTraP2 26.3.1", "known_error": "In our tests against HSE06 with spin–orbit coupling, r²SCAN's mean masses were 8% off for the electrons of 12 semiconductors and 13% off for the holes of nine, which were mostly too light."}, "notes": ["A carrier's mass is the harmonic mean over directions.", "The distance to the next band is the least at one k-point, among the states within 0.1 eV of the edge.", "Spin–orbit coupling on its heavy atoms can change the masses markedly.", "Coordinates of k are in the reciprocal axes of the conventional cell.", "The remaining notes are on the crystal's structure and ground state.", "r²SCAN+rVV10 puts Cu's and Ag's filled d levels too high, so such a compound's gap is typically 0.6 to 1.1 eV too narrow, and can close.", "With spin–orbit coupling a gap in r²SCAN+rVV10 is usually too narrow, so it needn't be nearer the real one than the gap without."], "structure": {"cell": {"a": 14.699, "b": 4.381, "c": 11.393, "beta": 94.04}, "sites": [["Ag", "4i", 0.4698, 0, 0.2499], ["Ba", "4i", 0.2372, 0, 0.7884], ["Y", "2a", 0, 0, 0], ["Y", "2c", 0, 0, 0.5], ["Te", "4i", 0.0862, 0, 0.2557], ["Te", "4i", 0.3571, 0, 0.4322], ["Se", "4i", 0.3723, 0, 0.0425]], "relaxed_in": "r²SCAN+rVV10", "starting_structure": "a calculated one from the Open Quantum Materials Database"}, "values": {"electron_mass_mₑ": 0.65, "electron_masses_by_direction_mₑ": {"along b": 0.32, "at 9° from the normal to the bc plane": 0.96, "at 9° from c": 2.0}, "electron_density_of_states_mass_mₑ": 0.84, "effective_density_of_conduction_states_at_300_K_per_cm3": 1.9e+19, "conduction_bottom_at": "zone-boundary point k = (1, 0, 0)", "distance_to_the_next_conduction_band_eV": 0.34, "hole_mass_mₑ": 0.49, "hole_masses_by_direction_mₑ": {"along b": 0.22, "at 23° from c": 0.9, "at 12° from [101]": 2.2}, "hole_density_of_states_mass_mₑ": 0.69, "effective_density_of_valence_states_at_300_K_per_cm3": 1.4e+19, "valence_top_at": "Γ", "distance_to_the_next_valence_band_eV": 0.12}, "ground_state": {"method": "r²SCAN+rVV10", "program": "dft", "energy_above_hull_meV_per_atom": 30, "magnetic_order": "none"}, "run_times": {"this_property": ["r²SCAN+rVV10 single point with band energies, 6 runs (12 atoms, 24 k-points): from 10 s (bands at 50 k-points) to 28 s (bands at 320 k-points) on 16 vCPUs (AMD EPYC), summing to 1.9 min.", "BoltzTraP2, band interpolation and Boltzmann transport (12 atoms, 5 bands, 608 irreducible k-points): 19 s on 4 vCPUs (AMD EPYC).", "Together these used 32 vCPU-minutes."]}}